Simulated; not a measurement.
{"formula": "Na2CuF4", "space_group": "P2_1/c", "property": "orbital make-up of the electronic states", "method": {"name": "r²SCAN+U (U = 3 eV on Cu), with Löwdin's projections of the states", "program": "our DFT code", "known_error": "In our tests on eleven compounds of Cr to Ni, VASP's U, which acts on other orbitals than our DFT code's, gave the d states 1 to 9 points more of the valence edge, in one made the lowest empty state another band's, and moved the d states' centre up by up to 0.4 eV and the anion's p down by up to 0.6 in the five where those were compared, while another choice of orbitals often changes a share by 10 to 60% of itself."}, "notes": ["Our DFT code projects the states on free atoms' orbitals, made orthogonal by Löwdin's method, and our own script averages over energy, so counts and shares are approximate.", "A shell's centre is the mean energy of the middle 80% of its filled states, over all its element's atoms, and its marks are the means around their 10% and 90% points. Its count includes its share of the bonds, so a formally empty shell has one too.", "What a shell has below the lowest energy that is counted, as in the 2s bands of N, O and F, is left out, so its count can be short.", "Energies are from the valence-band top, and states are counted down to −12 eV. A shell may have gaps between its marks, so its centre is a mean and needn't be a level. Weight in a distant band can pull a mark far out, and the centre too.", "The U lowers the filled states of the shell that it acts on and raises the empty ones, so these figures depend on its size.", "The shares of the highest filled and the lowest empty state are means over any states that are degenerate with them. Those within 0.3 eV can differ, since a flatter band nearby can outweigh that state.", "The rest of the states lies in shells that aren't named, such as most elements' outer s, or in no orbital, as between the atoms. Most metals' empty p shells aren't projected on, so their neighbours' counts and shares take in part of that weight.", "The remaining notes are on the crystal's structure and ground state.", "In our tests on five chlorides and bromides, the gap in r²SCAN with a U was up to 1.5 eV too narrow. We have tested no fluoride, whose gap may be several eV too narrow.", "r²SCAN+U can choose the wrong magnetic order, or give one to a crystal that really has none."], "caution": "The crystal's structure or ground state is in some doubt; see the notes after the results.", "values": {"filled_shells": {"Cu 3d": {"electrons_per_atom": 9.1, "centre_eV": -2.69, "lower_mark_eV": -4.9, "upper_mark_eV": -0.7}, "F 2p": {"electrons_per_atom": 5.8, "centre_eV": -2.69, "lower_mark_eV": -4.3, "upper_mark_eV": -1.3}}, "shares_within_0.3_eV_of_the_valence_band_top_percent": {"Cu 3d": 57, "F 2p": 40, "the rest": 2}, "shares_within_0.3_eV_of_the_conduction_band_bottom_percent": {"Cu 3d": 77, "F 2p": 20, "the rest": 3}, "shares_of_the_highest_filled_state_percent": {"Cu 3d": 52, "F 2p": 45, "the rest": 2}, "shares_of_the_lowest_empty_state_percent": {"Cu 3d": 78, "F 2p": 17, "the rest": 5}, "other_spins_edge_below_the_valence_band_top_eV": 0.43, "other_spins_edge_above_the_conduction_band_bottom_eV": 2.17, "top_and_bottom_have_opposite_spins": false}, "structure": {"cell": {"a": 3.251, "b": 9.226, "c": 5.587, "beta": 92.1}, "sites": [["Na", "4e", 0.4874, 0.1823, 0.5812], ["Cu", "2a", 0, 0, 0], ["F", "4e", 0.0082, 0.6916, 0.6262], ["F", "4e", 0.4325, 0.0498, 0.2345]], "relaxed_in": "r²SCAN+U (U = 3 eV on Cu)", "starting_structure": "a measured one from the Crystallography Open Database"}, "ground_state": {"method": "r²SCAN+U", "program": "our DFT code", "energy_above_hull_meV_per_atom": 0, "magnetic_order": "ferromagnetic", "kind_of_order_is_decided_in_this_method": false}, "notes_on_the_results": {"notes": ["The remaining notes are on the crystal's structure and ground state.", "Learned potentials relaxed some other structures of this formula and put them higher, and DFT didn't calculate them, so one may still be lower.", "The magnetic order is undecided, since the lowest states are too close to rank with confidence.", "The gap depends on the order: in r²SCAN+U and on the same k-points, another state, with opposed spins and no net moment, has a gap that is 0.12 eV wider.", "The electrons with a U may settle in several states, and this is the lowest that a search found in this cell."]}, "run_times": {"this_property": ["Our DFT code, r²SCAN+U single point with density of states (14 atoms, 120 k-points, 1,020-point k-mesh for the density of states, spin-polarised): 45 s on 16 vCPUs (AMD EPYC)."]}}